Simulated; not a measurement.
{"formula": "K2AgPa2Se6", "space_group": "C2/c", "property": "magnetic ground state among collinear orders", "method": {"name": "r²SCAN+rVV10", "program": "dft", "known_error": "On compounds of Ce, Yb and the actinides in our tests, it told rightly whether a magnet has a net moment or is an antiferromagnet in 29 of 41, and gave moments to 30 of 43 that have no magnetic order. Its competing phases and elements may have used any of our builds. Put on one zero, their energies agreed within 0.13 meV per atom in nine of ten, but about one magnetic run in fifty ended in another state."}, "notes": ["The moments are spins alone, and a site's is that within a sphere whose radius is about 0.4 of its atom's shortest bond.", "A label such as Pa1 counts that element's sites, in the structure's order.", "The values with spin–orbit coupling rest on a further run, with no atom moved and the spins started along c. All the others leave it out.", "The polarisation is averaged over about 0.1 eV.", "Few compounds of Pa have been made, so a missing competing phase is likelier than usual.", "A partly filled 5f shell has several states in r²SCAN, and a calculation can end in one that is up to 0.1 eV per atom above the lowest, with another gap and another ranking of the magnetic orders. An order of the 5f electrons can distort a crystal far more here than it really does: in our tests it strained a cubic one by 3.5%.", "The moments on protactinium are the spins alone, without the orbital moment, which opposes the spin and is usually as large or larger. The real moments on protactinium, and their order, may be quite different, or they may vanish.", "r²SCAN+rVV10 can give a metal moments that are too large, or that the real one lacks, and can choose the wrong order."], "caution": "Some of these results are doubtful; see the notes after them.", "structure": {"cell": {"a": 15.575, "b": 12.949, "c": 7.011, "beta": 100.1}, "sites": [["K", "8f", 0.2482, 0.1005, 0.4949], ["Ag", "4e", 0, 0.3059, 0.25], ["Pa", "4e", 0, 0.5873, 0.25], ["Pa", "4e", 0, 0.9138, 0.25], ["Se", "8f", 0.0942, 0.2478, 0.6117], ["Se", "8f", 0.1035, 0.0627, 0.1094], ["Se", "8f", 0.1099, 0.4376, 0.1119]], "relaxed_in": "r²SCAN+rVV10", "starting_structure": "a calculated one from the Alexandria database"}, "values": {"magnetic_order": "ferromagnetic", "kind_of_order_is_decided_in_this_method": false, "net_moment_μB_per_formula_unit": 1.0, "magnetisation_T": 0.033, "site_moments_μB": {"Pa1": 0.75, "Pa2": 0.25}, "spin_polarisation_at_fermi_level_percent": 100, "whole_band_gap_of_the_insulating_spin_eV": 1.87, "with_spin_orbit": {"sizes_of_spin_moments_μB": {"Pa": {"from": 0.18, "to": 0.63}}, "net_spin_moment_μB_per_formula_unit": 0.82}, "without_it_on_the_same_k_points": {"sizes_of_spin_moments_μB": {"Pa": {"from": 0.25, "to": 0.75}}, "net_spin_moment_μB_per_formula_unit": 1.0}}, "ground_state": {"method": "r²SCAN+rVV10", "program": "dft", "energy_above_hull_meV_per_atom": 43}, "notes_on_the_results": {"notes": ["By their coarse meshes of k-points, the list's energies can be several meV off.", "The runs in the list of orders had another structure, spin state or filling of the orbitals than the ground state, so their energies don't measure the coupling of its spins.", "The crystal's relaxation began in space group C2/m with 11 atoms in the primitive cell, and didn't keep that symmetry.", "The magnetic order is undecided, since no other order was obtained on this structure. The values are for the one that reached it.", "This is the lowest state found from 21 collinear starts. The list's distances and energies, per magnetic atom, are from rougher runs with fewer k-points, on one structure from earlier in the search, far from the final one. With the two compared states relaxed and with the full k-points, the lowest of them no longer lies lower. The list leaves out further states, from +1.9 up. The atoms that count as magnetic here are half of the Pa.", "Parallel spins gain 25 meV per magnetic atom by a distortion that changes the crystal's symmetry, to which an opposed start led. Much of that gain may come from another filling of the f orbitals, and not from the atoms' moves. No other order was obtained there, so none is compared with it.", "The ground state's Fermi level lies about 0.2 eV above a gap of about 1.2 eV, with 2 electrons between them for every 22 atoms. It is a half-metal, with its gap in the minority spin. r²SCAN puts the filled 5f levels of protactinium too high and the empty ones too low, which can close a gap, and then makes its magnetic order and spin polarisation unreliable."]}}